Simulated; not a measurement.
{"series": "Core levels after adsorption of the hydrides of group 15 on bare Cu(100)", "what_changes": "the element", "about": "These values are gathered from the members' own records, and the series may have further members that aren't given here. A pair of members is compared in the methods that have both. The methods disagree on it if two put it in opposite orders, each by more than any stated margin, and it's otherwise too close to tell if one is within that margin. Signs are counted likewise. A percentage is null where the mean size is within the margin. Agreement between methods doesn't show that they're right.", "quantities": [{"quantity": "shift of the named atom's line from the free molecule's, in eV", "methods_and_checks": ["Plane-wave PAW DFT in VASP 6.6.1, as the difference of total energies with and without a core hole, corrected on a surface for the hole's periodic images. Each functional takes the same structure, which r²SCAN+rVV10 in our DFT code relaxed, mostly from a learned potential's proposal. Each element's binding energies are tied to one measured line, so the functionals' agreement on their size shows little, and it's their changes between members that test them. The runs have a frozen core, and on our test molecules r²SCAN's 2p shifts of Al, Si, P and S were on average 6 to 7% larger than all-electron PySCF's, by up to 0.6 eV, and some metals' were off by as large a share or more. A small shift whose initial- and final-state parts nearly cancel can be off by a larger one. A member with unlike atoms of an element gives the sort that its note names. Unless the quantity names an element, that atom can be of another element from one member to the next, as the one that binds comes first. Outside metals each face has its own zero, its vacuum level, so a change of binding energy between faces includes that of their potentials, and spectra wouldn't show it as it stands. Members can differ in their site and coverage, and their own records have the known errors."], "members": [{"member": "NH3", "note": "1s of N in NH3, bonded to 3 H, and to Cu of the surface; counted from free NH3's N bonded to 3 H", "r²SCAN": -0.72, "RPBE": -0.99, "PBEsol": -0.73}, {"member": "PH3", "note": "2p3/2 of P in PH3, bonded to 3 H, and to Cu of the surface; counted from free PH3's P bonded to 3 H; its sort is unchecked against measurements", "r²SCAN": -1.35, "RPBE": -1.61, "PBEsol": -1.38}, {"member": "AsH3", "note": "3d5/2 of As in AsH3, bonded to 3 H, and to Cu of the surface; counted from free AsH3's As bonded to 3 H; its sort is unchecked against measurements", "r²SCAN": -1.53, "RPBE": -1.77, "PBEsol": -1.54}], "agreement": {"margin": 0.1, "all methods": {"on_each_member's_sign": {"agree": 3, "disagree": 0}, "on_each_pair's_order": {"agree": 3, "disagree": 0}}, "RPBE against r²SCAN": {"on_each_member's_sign": {"agree": 3, "disagree": 0}, "on_each_pair's_order": {"agree": 3, "disagree": 0}, "mean_difference": -0.257, "mean_absolute_difference_as_percent_of_the_mean_size": 21.4, "mean_absolute_difference_in_changes_between_members_as_percent_of_their_mean_size": 3.7}, "PBEsol against r²SCAN": {"on_each_member's_sign": {"agree": 3, "disagree": 0}, "on_each_pair's_order": {"agree": 3, "disagree": 0}, "mean_difference": -0.0167, "mean_absolute_difference_as_percent_of_the_mean_size": 1.4, "mean_absolute_difference_in_changes_between_members_as_percent_of_their_mean_size": 2.5}}}, {"quantity": "shift from the substrate's own line, of a surface atom that the species has changed, in eV", "methods_and_checks": ["Plane-wave PAW DFT in VASP 6.6.1, as the difference of total energies with and without a core hole, corrected on a surface for the hole's periodic images. Each functional takes the same structure, which r²SCAN+rVV10 in our DFT code relaxed, mostly from a learned potential's proposal. Each element's binding energies are tied to one measured line, so the functionals' agreement on their size shows little, and it's their changes between members that test them. The runs have a frozen core, and on our test molecules r²SCAN's 2p shifts of Al, Si, P and S were on average 6 to 7% larger than all-electron PySCF's, by up to 0.6 eV, and some metals' were off by as large a share or more. A small shift whose initial- and final-state parts nearly cancel can be off by a larger one. A member with unlike atoms of an element gives the sort that its note names. Unless the quantity names an element, that atom can be of another element from one member to the next, as the one that binds comes first. Outside metals each face has its own zero, its vacuum level, so a change of binding energy between faces includes that of their potentials, and spectra wouldn't show it as it stands. Members can differ in their site and coverage, and their own records have the known errors."], "members": [{"member": "NH3", "note": "2p3/2 of surface Cu bonded to 8 Cu, and to N of the species", "r²SCAN": -0.39, "RPBE": -0.39, "PBEsol": -0.38}, {"member": "PH3", "note": "2p3/2 of surface Cu bonded to 8 Cu, and to P of the species; its sort is unchecked against measurements", "r²SCAN": 0.24, "RPBE": 0.23, "PBEsol": 0.22}, {"member": "AsH3", "note": "2p3/2 of surface Cu bonded to 8 Cu, and to As of the species; its sort is unchecked against measurements", "r²SCAN": 0.05, "RPBE": 0.05, "PBEsol": 0.04}], "agreement": {"margin": 0.1, "all methods": {"on_each_member's_sign": {"agree": 2, "disagree": 0, "too_close_to_tell": 1}, "on_each_pair's_order": {"agree": 3, "disagree": 0}}, "RPBE against r²SCAN": {"on_each_member's_sign": {"agree": 2, "disagree": 0, "too_close_to_tell": 1}, "on_each_pair's_order": {"agree": 3, "disagree": 0}, "mean_difference": -0.00333, "mean_absolute_difference_as_percent_of_the_mean_size": 1.5, "mean_absolute_difference_in_changes_between_members_as_percent_of_their_mean_size": 1.6}, "PBEsol against r²SCAN": {"on_each_member's_sign": {"agree": 2, "disagree": 0, "too_close_to_tell": 1}, "on_each_pair's_order": {"agree": 3, "disagree": 0}, "mean_difference": -0.00667, "mean_absolute_difference_as_percent_of_the_mean_size": 5.9, "mean_absolute_difference_in_changes_between_members_as_percent_of_their_mean_size": 4.8}}}]}